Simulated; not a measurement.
{"formula": "Ti2Sb", "space_group": "P4/nmm", "property": "Bader charges", "method": {"name": "r²SCAN, with Bader's analysis of the density", "program": "our DFT code", "known_error": "In our tests on over 100 crystals, our DFT code's and VASP's mean charges of an element differed by 0.01 e in the median, and by about 0.3 e at most, in perchlorates, where our DFT code's match a calculation with all the electrons."}, "notes": ["Sites are numbered by element in the order of the structure's list, and are given only where an element's atoms differ by 0.05 e or more.", "A Bader charge is not an oxidation state: in a salt it's usually smaller, and in an alloy it also counts how the atoms share the space.", "Our own script averages the atoms' charges, and gives any maximum of the density on a bond between two like atoms of a non-metal or metalloid to those atoms.", "Electrons between the atoms, as in an electride, count as an atom's unless the density has a maximum there.", "The values leave out spin–orbit coupling."], "caution": "The crystal's structure or ground state is in some doubt; see the notes after the results.", "structure": {"origin_choice": 2, "cell": {"a": 3.956, "c": 7.328}, "sites": [["Ti", "2a", 0.75, 0.25, 0], ["Ti", "2c", 0.25, 0.25, 0.3413], ["Sb", "2c", 0.25, 0.25, 0.7231]], "relaxed_in": "r²SCAN", "starting_structure": "a calculated one from the Alexandria database"}, "values": {"mean_charges_e": {"Ti": 0.91, "Sb": -1.83}, "charges_of_unlike_sites_e": {"Ti1": 0.75, "Ti2": 1.08}, "mean_basin_volumes_Å3": {"Ti": 13.3, "Sb": 30.7}}, "ground_state": {"method": "r²SCAN", "program": "our DFT code", "energy_above_hull_meV_per_atom": 17, "magnetic_order": "antiferromagnetic"}, "notes_on_the_results": {"notes": ["The remaining notes are on the crystal's structure and ground state.", "The crystal's relaxation began in space group C2/m with 6 atoms in the primitive cell, and ended within 0.03 Å of the higher symmetry of space group P4/nmm.", "The crystal lies 17 meV per atom above another structure of this formula, one from our own calculations in space group Cmce.", "Only some starts reach its moments, and DFT often gives such a metal moments that the real one lacks, so this one's may not be real."]}, "run_times": {"this_property": ["Our DFT code, r²SCAN single point with Bader charges (12 atoms, 400 k-points, spin-polarised): 71 s on 16 vCPUs (AMD EPYC)."]}}